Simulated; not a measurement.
{"formula": "Ni2CoSe4", "space_group": "C2/m", "property": "surface energy and work function", "of": {"face": "(0 0 1)", "terminations": ["half a plane of Ni, with Se at 0.88 Å beneath it as cut", "half a plane of Ni, with Se at 1.40 Å beneath it as cut"]}, "method": {"name": "r²SCAN on a slab", "program": "dft", "known_error": "In our r²SCAN tests on four faces of Fe and Ni, work functions were 0.25 to 1.0 eV too low, and Fe's mean surface energy matched measurement; other magnets' are untested."}, "notes": ["The surface stress is rough: in our test on one face of a metal, it went from 0.8 to 1.9 N/m with the mesh and the thickness.", "The moments are sizes, for each element's outermost atoms, however deep those lie. Each is within a sphere whose radius is about 0.4 of its atom's shortest bond, so a change in that bond at the face changes the value by that alone.", "The cut leaves half of one plane on each side, and a face that ends in a whole plane can have very different values.", "The cut breaks 13.8 Ni–Se (2.39 to 2.56 Å), 4.6 Co–Se (2.42 Å) and 2.3 Ni–Co (2.77 Å) bonds per nm², for the two new faces together.", "The slab's two sides differ, so its energy and stress are their means, and any pair of numbers is in the order of the terminations.", "The slab is bare and stoichiometric. A learned potential (PET-OMat) chose its cut and starting positions, from which r²SCAN relaxed it, with its middle held. A reconstruction may have been missed, and no other thickness was tried.", "The remaining notes are on the crystal's structure and ground state.", "Without a U, r²SCAN can turn an insulating sulfide or selenide with moments into a metal, as r²SCAN did GaV₄S₈ in our tests, though most such metals had no gap in HSE06 either.", "r²SCAN can give a metal moments that are too large, or that the real one lacks, and can choose the wrong order."], "caution": "Some of these results are doubtful; see the notes after them.", "structure": {"cell": {"a": 11.957, "b": 3.628, "c": 6.164, "beta": 119.15}, "sites": [["Ni", "4i", 0.2649, 0, 0.285], ["Co", "2a", 0, 0, 0], ["Se", "4i", 0.117, 0, 0.4489], ["Se", "4i", 0.3681, 0, 0.0246]], "relaxed_in": "r²SCAN", "starting_structure": "a calculated one from the Materials Cloud three-dimensional crystals database, as copied in the data set Massive Atomic Diversity", "slab": {"atoms": 56, "thickness_A": 10.8, "surface_cell": {"a": 8.09, "b": 10.86, "gamma": 98.9}}}, "values": {"mean_surface_energy_J_per_m2": 0.58, "work_function_eV": [5.26, 5.33], "mean_tensile_surface_stress_averaged_over_directions_N_per_m": 1.1, "outer_atoms_move_out_from_slab_middle_A": [{"Ni": {"least": -1.78, "greatest": -1.66}}, {"Ni": {"least": -2.31, "greatest": -2.14}}], "moment_within_spheres_of_topmost_atoms_μB": [{"Ni": {"least": 0.49, "greatest": 0.83}, "Co": {"least": 0.95, "greatest": 1.44}}, {"Ni": {"least": 0.07, "greatest": 0.42}, "Co": 1.03}], "their_moment_within_spheres_in_the_crystal_μB": [{"Ni": 0.79, "Co": 1.05}, {"Ni": 0.79, "Co": 1.05}]}, "ground_state": {"method": "r²SCAN", "program": "dft", "energy_above_hull_meV_per_atom": 69, "magnetic_order": "antiferromagnetic"}, "notes_on_the_results": {"notes": ["Those differ slightly, which adds to the error of any difference between the runs, and can by itself fail a check.", "Relaxing forms new Ni–Se bonds of 2.37 Å in place of severed ones.", "It moves Ni atoms by up to 2.3 Å, so the values are of a face that has rearranged, and may no longer end as it was cut.", "The slab was started in the crystal's magnetic order, and no other was tried, but the spins of some Ni atoms near a face turned over.", "Another cut of this face, which the learned potential puts about as low or lower, wasn't calculated to the end or failed a check.", "The remaining notes are on the crystal's structure and ground state.", "The crystal lies 69 meV per atom above another structure of this formula, one built by analogy with a form of Ni₂CoS₄, in space group Imma.", "In its magnetic order, a distortion strains the crystal by up to 0.4%, which is averaged out in the structure that is given."]}, "run_times": {"this_property": ["The learned potential PET-OMat, first guess at the structure, which DFT may not use (14 atoms): 8 s on 4 vCPUs (AMD EPYC).", "The learned potential PET-OMat, screening and relaxations of candidate slabs, 3 runs (at most 96 atoms): from 1.7 min (1 face) to 5.0 min (15 faces) on 16 vCPUs, summing to 8.5 min.", "r²SCAN relaxation in a fixed cell, 4 runs (spin-polarised, cell with vacuum): from 1.7 min (28 atoms, 30 k-points, 5 steps) to 12 min (56 atoms, 18 k-points, 7 steps) on 16 vCPUs (AMD EPYC), summing to 28 min.", "r²SCAN single point, 8 runs (spin-polarised): from 88 s (14 atoms, 936 k-points) to 7.0 min (42 atoms, 72 k-points, cell with vacuum) on 16 vCPUs (AMD EPYC), summing to 32 min.", "r²SCAN relaxation in a fixed cell, with its SCF unconverged (56 atoms, 20 k-points, spin-polarised, cell with vacuum, 3 steps): 4.0 h on 16 vCPUs (AMD EPYC).", "r²SCAN relaxation in a fixed cell (56 atoms, 20 k-points, spin-polarised, cell with vacuum, 9 steps): 9.2 h on 32 vCPUs (Intel Xeon).", "Together these used 377 vCPU-hours.", "These runs were for 4 cuts of its faces together."]}}